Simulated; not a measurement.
{"formula": "KNa2CuBr4", "space_group": "Cmcm", "property": "band gap", "method": {"name": "HSE06, without phonons or spin–orbit coupling, but for the values that name the coupling", "program": "dft", "known_error": "In our tests on 80 compounds of Cu or Ag, HSE06 missed the measured gap by 0.35 eV on average, and was usually too narrow."}, "notes": ["The remaining notes are on the crystal's structure and ground state.", "r²SCAN binds monovalent Cu in halides too weakly against divalent Cu and the metal, by 0.3 to 0.5 eV for each Cu atom in our tests against measurement. So it makes the real CuCl, CuBr and CuI unstable, and halides with less Cu too stable."], "values": {"band_gap_eV": 3.92, "gap_type": "direct", "valence_top_at": "Γ", "conduction_bottom_at": "Γ", "least_direct_gap_eV": 3.92, "band_gap_with_spin_orbit_eV": 3.9}, "structure": {"cell": {"a": 4.161, "b": 14.099, "c": 14.589}, "sites": [["K", "4c", 0, 0.1146, 0.25], ["Na", "8f", 0, 0.3707, 0.0542], ["Cu", "4c", 0, 0.8405, 0.25], ["Br", "4a", 0, 0, 0], ["Br", "4c", 0, 0.4352, 0.25], ["Br", "8f", 0, 0.2656, 0.6178]], "relaxed_in": "r²SCAN+rVV10", "starting_structure": "a calculated one from the Alexandria database"}, "ground_state": {"method": "r²SCAN+rVV10", "program": "dft", "energy_above_hull_meV_per_atom": 22, "band_gap_eV": 2.65, "magnetic_order": "none"}, "notes_on_the_results": {"notes": ["The gap with spin–orbit coupling is HSE06's, less the 0.02 eV that the coupling takes from the gap in r²SCAN on this structure."]}, "run_times": {"this_property": ["HSE06 single point with band energies (16 atoms, 24 k-points, bands at 3 k-points): 13 s on 16 vCPUs (AMD EPYC).", "r²SCAN single point, 2 runs (16 atoms): 11 s (24 k-points) and 24 s (96 k-points) on 4 vCPUs (Intel Xeon).", "r²SCAN single point with band energies (16 atoms, 24 k-points, bands at 60 k-points): 13 s on 16 vCPUs (Intel Xeon).", "r²SCAN single point with band energies (16 atoms, 24 k-points, bands at 6 k-points): 12 s on 4 vCPUs (Intel Xeon).", "r²SCAN+SOC single point with band energies (16 atoms, 24 k-points, with a search for the band edges over many further k-points): 8 s on 16 vCPUs (AMD EPYC).", "Together these used 12 vCPU-minutes.", "Of these, the runs added for a study of the band edges with spin–orbit coupling (methods run: r²SCAN, r²SCAN+SOC) used 8.7 vCPU-minutes.", "A calculation may also rest on runs that weren't added for it."]}}